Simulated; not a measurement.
{"formula": "Ba5Ti2N6", "space_group": "P-1", "property": "pair of antisites", "of": {"defect": "Ba and Ti on each other's sites", "charge": 0}, "method": {"name": "r²SCAN supercell, relaxed in a fixed cell", "program": "dft", "known_error": "It wasn't checked against measurement; in our tests larger cells changed it by up to 0.52 eV, and may change it by more where the two atoms aren't neighbours or leave their sites."}, "notes": ["Two nearby atoms of unlike elements, from among Ba and Ti, were exchanged in a supercell of 78 atoms that repeats every 10.7 Å, and all atoms were relaxed in the fixed cell.", "Only the neutral defect was calculated, though in a crystal with a gap a charged one may cost less.", "An element's sites are numbered in the order in which the structure lists them.", "The remaining notes are on the crystal's structure and ground state.", "The gap in r²SCAN is typically 20 to 30% too narrow, by our tests."], "values": {"energy_to_exchange_two_nearby_atoms_eV": 2.71}, "structure": {"cell": {"a": 6.546, "b": 9.455, "c": 9.835, "alpha": 106.36, "beta": 101.71, "gamma": 108.93}, "sites": [["Ba", "2i", 0.0369, 0.224, 0.047], ["Ba", "2i", 0.1588, 0.3626, 0.446], ["Ba", "2i", 0.1934, 0.4834, 0.8593], ["Ba", "2i", 0.2071, 0.9464, 0.3973], ["Ba", "2i", 0.4248, 0.0906, 0.8753], ["Ti", "2i", 0.4452, 0.6529, 0.3081], ["Ti", "2i", 0.469, 0.7426, 0.7081], ["N", "2i", 0.2331, 0.7453, 0.795], ["N", "2i", 0.2432, 0.6623, 0.1491], ["N", "2i", 0.2548, 0.1986, 0.6659], ["N", "2i", 0.2632, 0.0665, 0.1767], ["N", "2i", 0.3746, 0.7175, 0.4964], ["N", "2i", 0.4557, 0.4369, 0.2734]], "relaxed_in": "r²SCAN", "starting_structure": "a calculated one from the Materials Project"}, "ground_state": {"method": "r²SCAN", "program": "dft", "energy_above_hull_meV_per_atom": 0, "magnetic_order": "none"}, "notes_on_the_results": {"notes": ["The cheapest pair is Ba1–Ti2 (3.48 Å), whose exchange takes 2.71 eV.", "The mean distance to the atoms that were nearest to each site goes from 2.74 to 1.99 Å with Ti on Ba1's site (4 N, which end at 1.85 to 2.14 Å) and from 1.93 to 2.65 Å with Ba on Ti2's site (4 N, which end at 2.50 to 2.75 Å). The distances that shorten by 0.4 Å or more, to under 3.6 Å, are 1 N–Ti from 2.79 to 1.85 Å, 1 N–Ti from 2.82 to 1.96 Å, 2 Ba–Ti from 3.83 to 3.20 Å, 1 N–Ti from 2.61 to 2.00 Å, 1 N–Ti from 2.75 to 2.14 Å, 2 Ba–N from 3.52 to 2.93 Å and 14 more, which may include new bonds. In all, 1 Ti and 5 N move by 0.6 to 1.6 Å.", "The crystal's gap in r²SCAN is 1.82 eV, and the swap leaves no level deep in it, and no free electrons or holes. Its filled levels lie up to about 0.2 eV above the valence band.", "A learned potential (PET-OMat) gave DFT its first guesses, and found no other low minimum by pushing the atoms around this pair, leaving aside any in which it goes back. Also relaxed: Ba3–Ti2 (3.43 Å) from its first guess, 0.39 eV higher; Ba3–Ti2 (3.43 Å) from a pushed guess, 0.67 eV higher; Ba4–Ti2 (3.57 Å), 0.74 eV higher; Ba3–Ti1 (4.01 Å), 0.82 eV higher. Further pairs were relaxed only with that potential, which puts Ba3–Ti1 (3.79 Å), Ba5–Ti1 (3.41 Å), Ba4–Ti1 (3.67 Å) and 10 more higher, though it can misrank them."]}, "run_times": {"this_property": ["The learned potential PET-OMat, relaxations of a supercell with an antisite pair (78 atoms, 17 defect positions): 1.7 min on 16 vCPUs (AMD EPYC).", "r²SCAN relaxation in a fixed cell, 6 runs (78 atoms, 6 k-points): from 46 s to 84 s (both of those: 6 steps) on 16 vCPUs (Intel Xeon), summing to 6.1 min.", "r²SCAN single point, 11 runs (78 atoms): from 36 s to 95 s (both of those: 6 k-points, spin-polarised) on 16 vCPUs, summing to 13 min.", "r²SCAN single point, 2 runs (26 atoms): 16 s (18 k-points) and 20 s (36 k-points) on 4 vCPUs.", "Together these used 5.6 vCPU-hours.", "Its runs, timed or not, include those on the perfect crystal."]}}